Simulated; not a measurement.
{"formula": "C16H16ClN3O4", "space_group": "P-1", "property": "relaxed structure and formation energy", "method": {"name": "r²SCAN+rVV10", "program": "dft", "known_error": "On molecular and organic crystals with hydrogen in our tests, none with a Hubbard U, it put 14 formation energies 0.1 eV per atom below their measured enthalpies, and made volumes 5% too small, on average. Its competing phases and elements may have used any of our builds. Put on one zero, their energies agreed within 0.13 meV per atom in nine of ten, but about one magnetic run in fifty ended in another state."}, "notes": ["The hull is built from a list of measured and predicted phases of these elements, in the same method. Most of those were relaxed by a learned potential and then loosely by DFT, which in a few left the potential's cell as it was.", "The formation energy leaves out zero-point energy, which matters with so much hydrogen.", "The cohesive energy is relative to free atoms, and not to free molecules.", "An organic compound can lie far above the hull and still keep, since its bonds change only over high barriers.", "The groups are judged by their atoms' distances, and leave out bonds to metals.", "A label such as C1 counts that element's sites, in the structure's order.", "The formation energy is relative to graphite, H₂ molecules, O₂ molecules, N₂ molecules and Cl₂ molecules.", "Our list of phases has no other structure of this formula, so none was compared.", "In a crystal of molecules, the gap in r²SCAN+rVV10 was typically 35 to 45% narrower than by G₀W₀ in our tests."], "caution": "Some of these results are doubtful; see the notes after them.", "values": {"formation_energy_eV_per_atom": -0.204, "energy_above_hull_meV_per_atom": 282, "cohesive_energy_eV_per_atom": 4.9, "band_gap_eV": 3.52, "gap_is_direct": false, "least_direct_gap_eV": 3.55, "density_g_per_cm3": 1.52, "volume_Å3_per_atom": 9.56, "magnetic_order": "none", "covalent_groups_of_non_metals_per_formula_unit": {"C16H16ClN3O4": 1}, "dimensions_of_bonding": 0, "is_polar": false, "nearest_neighbours_Å": {"C–H": 1.08, "C–O": 1.21, "N–N": 1.3, "C–N": 1.35, "C–C": 1.38, "C–Cl": 1.81}, "neighbours": {"C1, C2, C4 and C9": "1 H at 1.08 to 1.09 Å and 2 C at 1.39 to 1.40 Å (C–C–C 120 to 121°)", "C3 and C16": "2 O at 1.21 to 1.34 Å (125° apart) and 1 C at 1.47 to 1.48 Å", "C5 and C10": "3 C at 1.40 to 1.51 Å", "C6": "1 H at 1.09 Å, 1 N at 1.48 Å and 2 C at 1.51 and 1.53 Å", "C7 and C12": "3 H at 1.08 to 1.09 Å and 1 O at 1.44 Å", "C8": "1 H at 1.09 Å, 2 C at 1.51 and 1.53 Å (C–C–C 112°) and 1 Cl at 1.81 Å", "C11 and C15": "1 N at 1.35 to 1.36 Å and 2 C at 1.38 to 1.48 Å", "C13 and C14": "2 H at 1.09 to 1.10 Å (106 to 108° apart) and 2 C at 1.50 to 1.53 Å (C–C–C 108 to 115°)", "H1, H2, H3, H4, H5, H6, H7, H8, H9, H10, H11, H12, H13, H14, H15 and H16": "1 C at 1.08 to 1.10 Å", "O1 and O4": "2 C at 1.33 to 1.44 Å (114 to 115° apart)", "O2 and O3": "1 C at 1.21 Å", "N1": "1 N at 1.35 Å and 2 C at 1.36 and 1.48 Å", "N2": "2 N at 1.30 and 1.35 Å (108° apart)", "N3": "1 N at 1.30 Å and 1 C at 1.35 Å (N–N–C 109°)", "Cl": "1 C at 1.81 Å"}, "lowest_mixture_of_other_formulas": [{"formula": "C", "share_of_atoms": 0.388}, {"formula": "(NH4)2CO3·H2O", "space_group": "Pnma", "share_of_atoms": 0.212, "formation_energy_eV_per_atom": -0.855, "structure_is_from": "OQMD"}, {"formula": "NH3·H2O", "space_group": "Pbca", "share_of_atoms": 0.175, "formation_energy_eV_per_atom": -0.675}, {"formula": "NH4Cl", "space_group": "P-43m", "share_of_atoms": 0.15, "formation_energy_eV_per_atom": -0.706, "structure_is_from": "the Materials Project"}, {"formula": "H2O", "space_group": "R-3", "share_of_atoms": 0.075, "formation_energy_eV_per_atom": -1.067, "structure_is_from": "the Materials Project"}], "energy_above_that_mixture_meV_per_atom": 282}, "structure": {"cell": {"a": 8.866, "b": 10.189, "c": 11.12, "alpha": 123.15, "beta": 91.94, "gamma": 109.24}, "sites": [["C", "2i", 0.0611, 0.1682, 0.2475], ["C", "2i", 0.0513, 0.2994, 0.2443], ["C", "2i", 0.1245, 0.7355, 0.14], ["C", "2i", 0.1673, 0.2086, 0.3693], ["C", "2i", 0.1504, 0.4713, 0.3616], ["C", "2i", 0.1474, 0.6103, 0.3479], ["C", "2i", 0.1438, 0.2771, 0.8586], ["C", "2i", 0.2062, 0.7813, 0.5029], ["C", "2i", 0.2616, 0.3793, 0.4879], ["C", "2i", 0.256, 0.5132, 0.4852], ["C", "2i", 0.2465, 0.6783, 0.1653], ["C", "2i", 0.3526, 0.1532, 0.06], ["C", "2i", 0.3615, 0.6965, 0.6156], ["C", "2i", 0.375, 0.8305, 0.588], ["C", "2i", 0.3857, 0.6779, 0.1132], ["C", "2i", 0.4315, 0.7119, 0.0032], ["H", "2i", 0.0306, 0.7303, 0.8504], ["H", "2i", 0.0104, 0.9657, 0.845], ["H", "2i", 0.0226, 0.5746, 0.2917], ["H", "2i", 0.113, 0.7659, 0.5613], ["H", "2i", 0.0963, 0.1406, 0.767], ["H", "2i", 0.1769, 0.1061, 0.3704], ["H", "2i", 0.1669, 0.2958, 0.965], ["H", "2i", 0.2228, 0.0643, 0.0082], ["H", "2i", 0.2552, 0.3492, 0.8466], ["H", "2i", 0.3095, 0.7232, 0.7105], ["H", "2i", 0.3438, 0.4108, 0.5834], ["H", "2i", 0.3678, 0.2725, 0.1649], ["H", "2i", 0.4234, 0.0938, 0.079], ["H", "2i", 0.4164, 0.9576, 0.6939], ["H", "2i", 0.465, 0.8383, 0.5247], ["H", "2i", 0.4852, 0.7079, 0.6482], ["O", "2i", 0.024, 0.3423, 0.852], ["O", "2i", 0.1592, 0.8412, 0.1141], ["O", "2i", 0.3334, 0.6574, 0.8915], ["O", "2i", 0.4067, 0.1889, 0.9561], ["N", "2i", 0.2536, 0.6231, 0.2514], ["N", "2i", 0.39, 0.5918, 0.2523], ["N", "2i", 0.4692, 0.6243, 0.1687], ["Cl", "2i", 0.2056, 0.9529, 0.4936]], "relaxed_in": "r²SCAN+rVV10", "before_relaxation": {"source": "a measured one from the Crystallography Open Database", "space_group": "P-1", "cell": {"a": 8.948, "b": 10.234, "c": 11.213, "alpha": 116.44, "beta": 93.53, "gamma": 110.52}, "sites": [["C", "2i", 0.0557, 0.1802, 0.2591], ["C", "2i", 0.0572, 0.3152, 0.2576], ["C", "2i", 0.1162, 0.7417, 0.1514], ["C", "2i", 0.1493, 0.1981, 0.3709], ["C", "2i", 0.1541, 0.468, 0.3685], ["C", "2i", 0.1572, 0.6135, 0.3603], ["C", "2i", 0.1633, 0.3073, 0.8606], ["C", "2i", 0.2164, 0.7602, 0.5035], ["C", "2i", 0.2422, 0.3471, 0.481], ["C", "2i", 0.2484, 0.4868, 0.4824], ["C", "2i", 0.2485, 0.697, 0.1812], ["C", "2i", 0.3452, 0.1328, 0.0496], ["C", "2i", 0.3522, 0.6488, 0.6064], ["C", "2i", 0.3756, 0.7905, 0.5851], ["C", "2i", 0.3874, 0.7094, 0.1337], ["C", "2i", 0.4336, 0.7535, 0.0277], ["H", "2i", 0.007, 0.693, 0.819], ["H", "2i", 0.01, 0.927, 0.817], ["H", "2i", 0.045, 0.587, 0.312], ["H", "2i", 0.129, 0.737, 0.549], ["H", "2i", 0.136, 0.1998, 0.7865], ["H", "2i", 0.145, 0.102, 0.37], ["H", "2i", 0.191, 0.316, 0.9491], ["H", "2i", 0.2273, 0.0723, 0.0184], ["H", "2i", 0.253, 0.386, 0.851], ["H", "2i", 0.297, 0.653, 0.678], ["H", "2i", 0.314, 0.359, 0.557], ["H", "2i", 0.3732, 0.2299, 0.1356], ["H", "2i", 0.3954, 0.0694, 0.0623], ["H", "2i", 0.406, 0.889, 0.675], ["H", "2i", 0.46, 0.805, 0.533], ["H", "2i", 0.461, 0.649, 0.634], ["O", "2i", 0.0284, 0.3519, 0.8465], ["O", "2i", 0.1396, 0.8481, 0.1272], ["O", "2i", 0.3362, 0.7239, 0.9318], ["O", "2i", 0.405, 0.1734, 0.9475], ["N", "2i", 0.2616, 0.64, 0.2683], ["N", "2i", 0.4021, 0.619, 0.2735], ["N", "2i", 0.4784, 0.6608, 0.192], ["Cl", "2i", 0.2293, 0.9337, 0.4943]]}}, "measured": ["Measured at 298 K: a = 8.948 Å, b = 10.234 Å, c = 11.213 Å, α = 116.44°, β = 93.53° and γ = 110.52° (Valiulin et al., The Journal of organic chemistry, 2015; COD 4030727). The relaxed volume is 8.1% smaller. In the measured cell, the relaxed fractional coordinates put the farthest atom 0.62 Å from its measured place."], "notes_on_the_results": {"notes": ["DFT reaches this structure both by itself and after a learned potential has taken the relaxation's first steps. No distortion of lower symmetry was looked for, except any that an order of spins or orbitals brings, so the crystal may be unstable against one.", "The crystal's relaxation moved far from the starting structure.", "Its volume ends 8% smaller than in the measured structure from which it began. The calculation leaves out thermal and zero-point expansion.", "The strongest bonds, judged by their lengths, form separate C₁₆H₁₆O₄N₃Cl groups, and the shortest contact between those is H–H at 2.09 Å. Between atoms other than H it is C–O at 3.11 Å.", "No moments survive from a start with parallel spins.", "The band gap is indirect, from a point near k = (0.13, −0.25, 0.33) to the zone-boundary point k = (0.5, −0.5, 0). The least direct gap lies at the zone-boundary point k = (0, 0.5, −0.5). Here k is in the reciprocal axes of the conventional cell."]}, "run_times": {"relaxation_and_ground_state": ["The learned potential PET-MAD, first guess at the structure, which DFT may not use (80 atoms): 43 s on 4 vCPUs (Intel Xeon).", "r²SCAN+rVV10 single point, 2 runs (80 atoms, 12 k-points, spin-polarised): 12 to 30 s each on 16 vCPUs.", "r²SCAN+rVV10 relaxation, 5 runs (80 atoms): from 7 s (12 k-points, 2 steps) to 42 s (12 k-points, 18 steps) on 16 vCPUs (AMD EPYC), summing to 1.9 min.", "r²SCAN+rVV10 single point with band energies, 2 runs (80 atoms, 12 k-points): 17 s (bands at 44 k-points) and 22 s (bands at 70 k-points) on 16 vCPUs (AMD EPYC).", "Together these used 56 vCPU-minutes."]}}